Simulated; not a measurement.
{"formula": "Rb2HgV2O7", "space_group": "R-3m", "property": "spin–orbit splittings at the band edges", "method": {"name": "r²SCAN with spin–orbit coupling", "program": "dft", "known_error": "In our tests on 11 semiconductors with no atom heavier than tellurium, r²SCAN's split-off energies were typically 5% under the measured ones (in Carrier and Wei, arXiv:cond-mat/0403409), while its gaps are usually too narrow, and its spin splittings have had only one test against measurement (Sakano et al., arXiv:1205.3005)."}, "notes": ["The bands, and so the gap, were made self-consistent with spin–orbit coupling, with no atom moved.", "The crystal has an inversion, which with time reversal keeps every level twofold, so no band's spins are split.", "Coordinates of k are in the reciprocal axes of the conventional cell.", "The remaining notes are on the crystal's structure and ground state.", "In a chromate or an alkali metal's vanadate, the gap in r²SCAN can be too wide, as four were by 15 to 23% in our tests."], "values": {"r²SCAN_gap_without_the_coupling_eV": 3.45, "r²SCAN_gap_with_the_coupling_eV": 3.41, "valence_top_at": "zone-boundary point k = (0, 0, 1.5)", "conduction_bottom_at": "Γ", "valence_spin_splitting_meV": 0, "valence_spin_splitting_coefficient_α_eV_Å": 0, "conduction_spin_splitting_meV": 0, "conduction_spin_splitting_coefficient_α_eV_Å": 0}, "structure": {"cell": {"a": 6.07, "c": 22.208}, "sites": [["Rb", "6c", 0, 0, 0.2645], ["Hg", "3a", 0, 0, 0], ["V", "6c", 0, 0, 0.4196], ["O", "3b", 0, 0, 0.5], ["O", "18h", 0.1507, 0.8493, 0.6062]], "relaxed_in": "r²SCAN", "starting_structure": "a calculated one from the Alexandria database"}, "ground_state": {"method": "r²SCAN", "program": "dft", "energy_above_hull_meV_per_atom": 57, "magnetic_order": "none"}, "notes_on_the_results": {"notes": ["Without the coupling, neither edge is a threefold level that lies clear of the other bands, so no split-off energy is given."]}, "run_times": {"this_property": ["r²SCAN+SOC single point with band energies (12 atoms, 49 k-points, with a search for the band edges over many further k-points): 10 s on 16 vCPUs (Intel Xeon)."]}}